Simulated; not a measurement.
{"formula": "MgTi8O16", "space_group": "P1", "property": "orbital make-up of the electronic states", "method": {"name": "r²SCAN+U (U = 1.4 eV on Ti), with Löwdin's projections of the states", "program": "our DFT code", "known_error": "In our tests on eleven compounds of Cr to Ni, VASP's U, which acts on other orbitals than our DFT code's, gave the d states 1 to 9 points more of the valence edge, in one made the lowest empty state another band's, and moved the d states' centre up by up to 0.4 eV and the anion's p down by up to 0.6 in the five where those were compared, while another choice of orbitals often changes a share by 10 to 60% of itself."}, "notes": ["Our DFT code projects the states on free atoms' orbitals, made orthogonal by Löwdin's method, and our own script averages over energy, so counts and shares are approximate.", "A shell's centre is the mean energy of the middle 80% of its filled states, over all its element's atoms, and its marks are the means around their 10% and 90% points. Its count includes its share of the bonds, so a formally empty shell has one too.", "What a shell has below the lowest energy that is counted, as in the 2s bands of N, O and F, is left out, so its count can be short.", "Energies are from the valence-band top, and states are counted down to −12 eV. A shell may have gaps between its marks, so its centre is a mean and needn't be a level. Weight in a distant band can pull a mark far out, and the centre too.", "The U lowers the filled states of the shell that it acts on and raises the empty ones, so these figures depend on its size.", "The shares of the highest filled and the lowest empty state are means over any states that are degenerate with them. Those within 0.3 eV can differ, since a flatter band nearby can outweigh that state.", "The rest of the states lies in shells that aren't named, such as most elements' outer s, or in no orbital, as between the atoms. Most metals' empty p shells aren't projected on, so their neighbours' counts and shares take in part of that weight.", "The remaining notes are on the crystal's structure and ground state.", "r²SCAN+U can choose the wrong magnetic order, or give one to a crystal that really has none.", "A U can give moments to a compound with one d electron that really has none, as it does the metal SrVO₃, and VO₂, whose ions really pair.", "With a U, an order of the d orbitals can distort a crystal far more than it really does."], "caution": "The crystal's structure or ground state is in some doubt; see the notes after the results.", "structure": {"cell": {"a": 5.301, "b": 5.577, "c": 9.343, "alpha": 88.4, "beta": 87.05, "gamma": 89.23}, "sites": [["Mg", "1a", 0, 0, 0], ["Ti", "1a", 0.1116, 0.5708, 0.8525], ["Ti", "1a", 0.1305, 0.0995, 0.6207], ["Ti", "1a", 0.3727, 0.6053, 0.3772], ["Ti", "1a", 0.4161, 0.1143, 0.1404], ["Ti", "1a", 0.5861, 0.8914, 0.8542], ["Ti", "1a", 0.6309, 0.3956, 0.6218], ["Ti", "1a", 0.8732, 0.9076, 0.3763], ["Ti", "1a", 0.8865, 0.4327, 0.1435], ["O", "1a", 0.0388, 0.1024, 0.2146], ["O", "1a", 0.0505, 0.6103, 0.2676], ["O", "1a", 0.1642, 0.3379, 0.0019], ["O", "1a", 0.1714, 0.8462, 0.4812], ["O", "1a", 0.3182, 0.3591, 0.5041], ["O", "1a", 0.3301, 0.8578, 0.9998], ["O", "1a", 0.4471, 0.6166, 0.7724], ["O", "1a", 0.4521, 0.1107, 0.7311], ["O", "1a", 0.5484, 0.3977, 0.2266], ["O", "1a", 0.5539, 0.9003, 0.266], ["O", "1a", 0.6719, 0.6559, 0.4816], ["O", "1a", 0.6765, 0.1565, 0.002], ["O", "1a", 0.8195, 0.1445, 0.504], ["O", "1a", 0.8353, 0.666, 0.9997], ["O", "1a", 0.9559, 0.3877, 0.7297], ["O", "1a", 0.9572, 0.8925, 0.787]], "relaxed_in": "r²SCAN+U (U = 1.4 eV on Ti)", "starting_structure": "a calculated one from the Materials Project"}, "values": {"filled_shells": {"Ti 3d": {"electrons_per_atom": 1.9, "centre_eV": -5.56, "lower_mark_eV": -7.1, "upper_mark_eV": -1.6}, "O 2p": {"electrons_per_atom": 5.0, "centre_eV": -5.2, "lower_mark_eV": -7.0, "upper_mark_eV": -3.6}}, "shares_within_0.3_eV_of_the_valence_band_top_percent": {"Ti 3d": 88, "O 2p": 11, "the rest": 1}, "shares_within_0.3_eV_of_the_conduction_band_bottom_percent": {"Ti 3d": 89, "O 2p": 9, "the rest": 2}, "shares_of_the_highest_filled_state_percent": {"Ti 3d": 86, "O 2p": 13, "the rest": 1}, "shares_of_the_lowest_empty_state_percent": {"Ti 3d": 90, "O 2p": 8, "the rest": 2}, "other_spins_edge_below_the_valence_band_top_eV": 3.08, "other_spins_edge_above_the_conduction_band_bottom_eV": 0.08, "top_and_bottom_have_opposite_spins": false}, "ground_state": {"method": "r²SCAN+U", "program": "our DFT code", "energy_above_hull_meV_per_atom": 57, "magnetic_order": "ferromagnetic", "kind_of_order_is_decided_in_this_method": false}, "notes_on_the_results": {"notes": ["The remaining notes are on the crystal's structure and ground state.", "The crystal's relaxation began in space group P-1 with 25 atoms in the primitive cell, and didn't keep that symmetry.", "The magnetic order is undecided, since the lowest states are too close to rank with confidence.", "The electrons with a U may settle in several states, and this is the lowest that a search found in this cell."]}, "run_times": {"this_property": ["Our DFT code, r²SCAN+U single point with density of states (25 atoms, 144 k-points, 660-point k-mesh for the density of states, spin-polarised): 12 min on 16 vCPUs (AMD EPYC)."]}}